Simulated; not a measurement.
{"formula": "CaIr2Al3", "space_group": "Cmcm", "property": "electric field gradients and quadrupole couplings", "method": {"name": "r²SCAN", "program": "dft", "known_error": "These runs use's own PAW data, which differ from the ground state's."}, "notes": ["The gradients are for atoms at rest. Vzz is the tensor's principal value of largest size. A coupling is the size of eQVzz/h, for the isotope's tabulated quadrupole moment Q (Stone, IAEA, INDC(NDS)-0833, 2021). A site's number counts its element's sites in the structure's order.", "Spin–orbit coupling is left out, which can move the gradients at and beside Ir. In our tests it moved some heavy elements' by next to nothing, and Bi's in Bi₂Se₃ by over half."], "caution": "Some of these results are doubtful; see the notes after them.", "structure": {"cell": {"a": 9.761, "b": 7.963, "c": 5.595}, "sites": [["Ca", "4c", 0, 0.1444, 0.25], ["Ir", "8e", 0.2897, 0, 0], ["Al", "4c", 0, 0.5396, 0.25], ["Al", "8g", 0.1925, 0.7731, 0.25]], "relaxed_in": "r²SCAN", "starting_structure": "a calculated one from the Alexandria database"}, "values": {"sites": {"Ca": {"Vzz_1e21_V_per_m2": -2.7, "asymmetry": 0.01, "isotope": "43Ca", "quadrupole_coupling_size_MHz": 2.66, "highest_NQR_line_MHz": 0.57}, "Ir": {"Vzz_1e21_V_per_m2": -30.7, "asymmetry": 0.0, "Vzz_axis": "along c", "isotope": "191Ir", "quadrupole_coupling_size_MHz": 606, "highest_NQR_line_MHz": 303}, "Al1": {"Vzz_1e21_V_per_m2": -4.39, "asymmetry": 0.96, "isotope": "27Al", "quadrupole_coupling_size_MHz": 15.6, "highest_NQR_line_MHz": 4.15}, "Al2": {"Vzz_1e21_V_per_m2": 4.04, "asymmetry": 0.92, "isotope": "27Al", "quadrupole_coupling_size_MHz": 14.3, "highest_NQR_line_MHz": 3.83}}}, "ground_state": {"method": "r²SCAN", "program": "dft", "energy_above_hull_meV_per_atom": 50, "magnetic_order": "none"}, "notes_on_the_results": {"notes": ["Among the atoms of Ir, Vzz lies along 2 different directions.", "By Löwdin's projections in the DFT code, Ir's d orbitals hold 8.23 electrons, and dxy + dx²−y² − (dxz + dyz)/2 − dz² is +0.13, with z along the axis of Vzz. These counts move charge from anions to cations, so they compare only between sites with like neighbours, and to about 0.03 electron. A positive imbalance makes Vzz more positive, but uneven p orbitals, which aren't counted, often outweigh it.", "The gradient at Ir is less sure than the known error says.", "At Ca, Al1 and Al2, a coarser mesh of k-points may change the gradient by up to a quarter, or by 0.04 × 10²¹ V/m² where it is small.", "Where the asymmetry is near 1, Vzz's sign and axis say little."]}, "run_times": {"this_property": ["r²SCAN single point with electric field gradients (12 atoms, 900 k-points): 95 s on 4 vCPUs (Intel Xeon).", "r²SCAN single point with electric field gradients on a coarser k-mesh as a check (12 atoms, 420 k-points): 35 s on 4 vCPUs (Intel Xeon).", "r²SCAN single point (12 atoms, 420 k-points): 10 s on 16 vCPUs (AMD EPYC).", "Together these used 11 vCPU-minutes."]}}